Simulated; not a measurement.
{"formula": "Cs2SnF6", "space_group": "P-3m1", "property": "effective masses", "method": {"name": "r²SCAN without spin–orbit coupling or phonons, as the bare bands' conductivity masses, averaged over each edge's carriers at 300 K", "program": "The DFT code and BoltzTraP2 26.3.1", "known_error": "We have no test on bands as narrow as its holes', whose masses depend strongly on the functional, and whose real carriers often hop as small polarons, while in our tests the electrons' masses of 12 semiconductors were 8% off HSE06's."}, "notes": ["A carrier's mass is the harmonic mean over directions.", "The distance to the next band is the least at one k-point, among the states within 0.1 eV of the edge.", "Spin–orbit coupling on its heavy atoms can change the masses markedly.", "Coordinates of k are in the reciprocal axes of the conventional cell.", "The remaining notes are on the crystal's structure and ground state.", "The gap of a halide in r²SCAN is typically 25 to 35% too narrow, by our tests."], "caution": "The crystal's structure or ground state is in some doubt; see the notes after the results.", "values": {"electron_mass_mₑ": 0.68, "electron_masses_by_direction_mₑ": {"in the ab plane": 0.67, "along c": 0.69}, "electron_density_of_states_mass_mₑ": 0.66, "effective_density_of_conduction_states_at_300_K_per_cm3": 1.3e+19, "conduction_bottom_at": "Γ", "distance_to_the_next_conduction_band_eV": 3.05, "hole_mass_mₑ": 42, "hole_masses_by_direction_mₑ": {"in the ab plane": 40, "along c": 46}, "hole_density_of_states_mass_mₑ": 41, "effective_density_of_valence_states_at_300_K_per_cm3": 6.7e+21, "valence_top_at": "near k = (0, 0, 0.19)", "distance_to_the_next_valence_band_eV": 0.0}, "structure": {"cell": {"a": 6.328, "c": 4.998}, "sites": [["Cs", "2d", "1/3", "2/3", 0.3019], ["Sn", "1a", 0, 0, 0], ["F", "6i", 0.1504, 0.8496, 0.7809]], "relaxed_in": "r²SCAN", "starting_structure": "a calculated one from the Materials Project"}, "ground_state": {"method": "r²SCAN", "program": "dft", "energy_above_hull_meV_per_atom": 0, "magnetic_order": "none"}, "notes_on_the_results": {"notes": ["The valence band comes within 0.02 eV of its top at Γ too.", "Two bands meet at the valence top.", "The remaining notes are on the crystal's structure and ground state.", "Learned potentials relaxed some other structures of this formula and put them higher, and DFT didn't calculate them, so one may still be lower."]}, "run_times": {"this_property": ["r²SCAN single point with band energies, 4 runs (9 atoms, 80 k-points): from 5 s (bands at 26 k-points) to 9 s (bands at 50 k-points) on 4 vCPUs (AMD EPYC), summing to 29 s.", "r²SCAN single point with band energies, 2 runs (9 atoms, 80 k-points, bands at 320 k-points): 4 to 11 s each on 16 vCPUs (AMD EPYC).", "BoltzTraP2, band interpolation and Boltzmann transport (9 atoms, 9 bands, 105 irreducible k-points): 5 s on 4 vCPUs (AMD EPYC).", "Together these used 6.3 vCPU-minutes."]}}